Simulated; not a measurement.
{"formula": "LiSb3O8", "space_group": "P2_1/c", "property": "dielectric response", "method": {"name": "r²SCAN perturbation theory, at 0 K", "program": "dft", "known_error": "In our tests against measurements, in r²SCAN, electronic permittivities of main-group and closed-shell compounds were typically 4% too high (65 crystals), and static ones under 20 were 4% off (85, mostly measured at room temperature)."}, "notes": ["The indices and the reflectance, at normal incidence, hold well below the gap and above the vibrations, and the polarisability is by Clausius and Mossotti's relation. A single permittivity is a mean over directions, and the single index and the reflectance follow from the mean electronic permittivity. The principal indices are listed lowest first, and the birefringence is their spread.", "Tensors have x along a and y in the plane of a and b, and a Born tensor is that of the atom at its site's listed position, with a row for each direction of the field. An element's sites are numbered in the structure's order.", "The listed frequencies are harmonic, at Γ and transverse, with each degenerate set given once. Stability away from Γ wasn't calculated.", "The values leave out spin–orbit coupling.", "The remaining notes are on the crystal's structure and ground state.", "The gap in r²SCAN is typically 20 to 30% too narrow, by our tests."], "values": {"static_permittivity": 11.3, "electronic_permittivity": 3.97, "ionic_permittivity": 7.3, "refractive_index": 1.99, "principal_refractive_indices": [1.965, 1.966, 2.043], "birefringence": 0.077, "reflectance_below_the_gap": 0.11, "electronic_polarisability_Å3_per_formula_unit": 16.1, "static_permittivity_tensor": [[11.6, 0, 0.73], [0, 12.2, 0], [0.73, 0, 9.96]], "electronic_permittivity_tensor": [[3.95, 0, -0.14], [0, 3.87, 0], [-0.14, 0, 4.09]], "born_charges_e": [{"site": "Li", "mean": 1.22, "tensor": [[1.21, -0.1, -0.04], [-0.12, 1.19, -0.14], [-0.06, -0.09, 1.27]]}, {"site": "Sb1", "mean": 4.84, "tensor": [[4.09, -0.34, -0.2], [-1.14, 4.48, 0.53], [-0.24, -0.79, 5.96]]}, {"site": "Sb2", "mean": 4.91, "tensor": [[5.3, -0.45, -0.12], [-0.13, 4.92, -0.53], [-0.1, 0.05, 4.49]]}, {"site": "O1", "mean": -2.01, "tensor": [[-2.45, -0.88, -0.02], [-0.84, -2.12, -0.06], [-0.07, -0.16, -1.46]]}, {"site": "O2", "mean": -1.81, "tensor": [[-1.78, 0.13, 0.53], [0.11, -1.48, 0.11], [0.41, 0.14, -2.18]]}, {"site": "O3", "mean": -1.96, "tensor": [[-1.64, -0.49, -0.4], [-0.52, -2.02, -0.64], [-0.27, -0.72, -2.2]]}, {"site": "O4", "mean": -2.16, "tensor": [[-2.08, 0.62, 0.13], [0.64, -2.15, 0.63], [0.18, 0.44, -2.27]]}], "infrared_active_frequencies_cm-1": [112, 128, 153, 163, 174, 184, 200, 206, 234, 241, 254, 258, 274, 275, 286, 300, 310, 315, 333, 339, 368, 440, 448, 466, 477, 489, 506, 509, 535, 564, 567, 642, 643, 683, 687, 718, 725, 799, 823], "permittivity_that_each_adds": [0.0, 0.06, 0.0, 0.12, 0.22, 0.0, 0.02, 0.01, 0.17, 0.16, 0.61, 1.59, 0.6, 0.0, 0.62, 0.27, 0.18, 0.01, 0.16, 0.1, 0.08, 0.45, 0.03, 0.04, 0.16, 0.49, 0.01, 0.02, 0.0, 0.19, 0.13, 0.02, 0.24, 0.1, 0.04, 0.19, 0.17, 0.02, 0.03], "other_optical_frequencies_cm-1": [103, 109, 113, 188, 190, 197, 232, 253, 279, 280, 288, 294, 346, 392, 425, 429, 490, 491, 493, 504, 555, 587, 602, 613, 646, 681, 719, 766, 781, 827], "highest_polar_longitudinal_frequency_cm-1": 844}, "structure": {"cell": {"a": 5.624, "b": 4.721, "c": 10.3, "beta": 96.45}, "sites": [["Li", "2a", 0, 0, 0], ["Sb", "2d", 0.5, 0, 0.5], ["Sb", "4e", 0.2367, 0.0211, 0.7513], ["O", "4e", 0.0139, 0.1903, 0.1764], ["O", "4e", 0.2352, 0.6687, 0.0815], ["O", "4e", 0.2825, 0.2063, 0.9205], ["O", "4e", 0.4785, 0.7176, 0.8259]], "relaxed_in": "r²SCAN", "starting_structure": "a measured one from the Crystallography Open Database"}, "ground_state": {"method": "r²SCAN", "program": "dft", "energy_above_hull_meV_per_atom": 0, "magnetic_order": "none"}, "notes_on_the_results": {"notes": ["Of the 7.30 that the ions add to the mean permittivity, 1.59 comes from the vibration at 258 cm⁻¹ (kinetic energy 68% O, 17% Sb and 16% Li), 0.62 from that at 286 cm⁻¹ (63% O and 30% Li) and 0.61 from that at 254 cm⁻¹ (45% O, 38% Li and 17% Sb). The lowest vibration that adds 0.1 or more is at 163 cm⁻¹ (64% Sb and 27% O), and adds 0.12. The polar vibrations' mean frequency, weighted by what each adds and taken over inverse squares, is 295 cm⁻¹.", "The lowest optical vibration's kinetic energy is 85% Sb and 15% O, and the highest one's 97% O.", "The structure's symmetry forbids piezoelectricity."]}, "run_times": {"this_property": ["r²SCAN DFPT Γ-point phonons, permittivity and Born charges with their ground state (24 atoms, 60 k-points, further k-points of its own for the field's response): 65 s on 16 vCPUs (AMD EPYC)."]}}